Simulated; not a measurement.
{"formula": "C17H19IrOS", "space_group": "P-1", "property": "spin–orbit splittings at the band edges", "method": {"name": "r²SCAN with spin–orbit coupling", "program": "dft", "known_error": "In our tests on 11 semiconductors with no atom heavier than tellurium, r²SCAN's split-off energies were typically 5% under the measured ones (in Carrier and Wei, arXiv:cond-mat/0403409), while its gaps are usually too narrow, and its spin splittings have had only one test against measurement (Sakano et al., arXiv:1205.3005)."}, "notes": ["The bands, and so the gap, were made self-consistent with spin–orbit coupling, with no atom moved.", "The crystal has an inversion, which with time reversal keeps every level twofold, so no band's spins are split.", "Coordinates of k are in the reciprocal axes of the conventional cell.", "The remaining notes are on the crystal's structure and ground state.", "In a crystal of molecules, the gap in r²SCAN+rVV10 was typically 35 to 45% narrower than by G₀W₀ in our tests."], "structure": {"cell": {"a": 8.724, "b": 9.242, "c": 10.257, "alpha": 67.29, "beta": 77.24, "gamma": 73.31}, "sites": [["Ir", "2i", 0.11, 0.3155, 0.1156], ["H", "2i", 0.0781, 0.6219, 0.5433], ["H", "2i", 0.0967, 0.0016, 0.0364], ["H", "2i", 0.1068, 0.8166, 0.4418], ["H", "2i", 0.1514, 0.8317, 0.1872], ["H", "2i", 0.15, 1.045, 0.6954], ["H", "2i", 0.1832, 0.8706, 0.8472], ["H", "2i", 0.2242, 0.6938, 0.5818], ["H", "2i", 0.1938, 0.3841, 0.4066], ["H", "2i", 0.2602, 0.8585, 0.6763], ["H", "2i", 0.3003, 0.9289, 0.0672], ["H", "2i", 0.2874, 0.189, 0.5094], ["H", "2i", 0.3327, 0.3754, 0.5933], ["H", "2i", 0.3392, 0.5859, 0.1715], ["H", "2i", 0.3866, 0.2896, 0.3422], ["H", "2i", 0.3948, 0.5956, 0.3952], ["H", "2i", 0.4582, 0.3816, 0.0381], ["H", "2i", 0.4833, 0.0155, 0.1195], ["H", "2i", 0.4934, 0.9382, 0.3039], ["H", "2i", 0.4867, 0.8625, 0.796], ["C", "2i", 0.0043, 0.8823, 0.7276], ["C", "2i", 0.0194, 0.204, 0.3517], ["C", "2i", 0.0814, 0.3662, 0.7942], ["C", "2i", 0.1042, 0.7274, 0.5496], ["C", "2i", 0.1511, 0.0566, 0.2025], ["C", "2i", 0.1768, 0.949, 0.119], ["C", "2i", 0.1583, 0.915, 0.7369], ["C", "2i", 0.1914, 0.1991, 0.331], ["C", "2i", 0.2456, 0.3617, 0.8092], ["C", "2i", 0.2722, 0.1013, 0.2461], ["C", "2i", 0.2693, 0.2695, 0.4003], ["C", "2i", 0.2772, 0.3575, 0.9398], ["C", "2i", 0.3634, 0.3755, 0.6901], ["C", "2i", 0.4294, 0.3786, 0.9417], ["C", "2i", 0.4498, 0.0466, 0.2159], ["C", "2i", 0.4554, 0.6023, 0.1775], ["C", "2i", 0.4867, 0.6068, 0.3036], ["O", "2i", 0.0367, 0.3582, 0.6935], ["S", "2i", 0.0642, 0.6021, 0.0556]], "relaxed_in": "r²SCAN+rVV10", "starting_structure": "a measured one from the Crystallography Open Database"}, "values": {"r²SCAN_gap_without_the_coupling_eV": 2.06, "r²SCAN_gap_with_the_coupling_eV": 2.02, "valence_top_at": "Γ", "conduction_bottom_at": "near k = (0.25, 0.17, 0.25)", "valence_spin_splitting_meV": 0, "valence_spin_splitting_coefficient_α_eV_Å": 0, "conduction_spin_splitting_meV": 0, "conduction_spin_splitting_coefficient_α_eV_Å": 0}, "ground_state": {"method": "r²SCAN+rVV10", "program": "dft", "energy_above_hull_meV_per_atom": 151, "magnetic_order": "none"}, "notes_on_the_results": {"notes": ["Without the coupling, neither edge is a threefold level that lies clear of the other bands, so no split-off energy is given."]}, "run_times": {"this_property": ["r²SCAN single point, 2 runs (78 atoms): 6 s (18 k-points) and 74 s (64 k-points) on 16 vCPUs.", "r²SCAN single point with band energies, 2 runs (78 atoms, 18 k-points): 11 s (bands at 22 k-points) and 62 s (bands at 68 k-points) on 16 vCPUs.", "r²SCAN+SOC single point with band energies (78 atoms, 18 k-points, with a search for the band edges over many further k-points): 57 s on 16 vCPUs (Intel Xeon).", "Together these used 56 vCPU-minutes."]}}